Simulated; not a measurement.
{"formula": "C7H11NO4S", "space_group": "P-1", "property": "refractive index and optical absorption", "method": {"name": "r²SCAN+rVV10 by independent particles, moved to HSE06's gap, without excitons, local fields, phonons or spin–orbit coupling", "program": "dft", "known_error": "In our tests on three crystals of molecules or rare-gas atoms the refractive index was 6 to 9% too high, partly because their relaxed cells are denser than the measured ones."}, "notes": ["Local fields, which are strong in a molecule or a molecular ion, would lower the index most along its bonds, and can halve the birefringence, though they hardly changed a carbonate's.", "The onsets rest on HSE06's gap, which is too narrow in such crystals, and leave out excitons, which lower a real edge and so take back much of that error, or reverse it. In our two tests, that gap lay 0.3 and 0.4 eV above the measured edge of absorption.", "Coordinates of k are in the reciprocal axes of the conventional cell.", "The remaining notes are on the crystal's structure and ground state.", "In a crystal of molecules, the gap in r²SCAN+rVV10 was typically 35 to 45% narrower than by G₀W₀ in our tests."], "values": {"refractive_index_at_long_wavelengths": 1.71, "electronic_permittivity": 2.92, "refractive_index_at_589_nm": 1.74, "refractive_index_at_589_nm_by_polarisation": {"at 36° from b": 1.57, "at 41° from a": 1.8, "at 36° from c": 1.84}, "birefringence_at_long_wavelengths": 0.236, "birefringence_at_589_nm": 0.27, "abbe_number": 30, "onset_of_direct_absorption_at_1_per_μm_eV": 5.23, "onset_above_band_gap_eV": 0.02, "onset_of_direct_absorption_at_10_per_μm_eV": 5.28, "direct_absorption_at_589_nm_per_μm": 0, "efficiency_of_an_ideal_solar_cell_0.5_μm_thick_by_direct_absorption_percent": 0.0}, "structure": {"cell": {"a": 5.847, "b": 8.475, "c": 8.67, "alpha": 92.41, "beta": 97.47, "gamma": 96.28}, "sites": [["C", "2i", -0.0004, 0.2301, 0.3238], ["C", "2i", 0.0753, 0.7008, 0.3735], ["C", "2i", 0.1142, 0.2184, 0.6028], ["C", "2i", 0.1483, 0.1862, 0.4487], ["C", "2i", 0.1911, 0.694, 0.6474], ["C", "2i", 0.2293, 0.6584, 0.4957], ["C", "2i", 0.2725, 0.1688, 0.7372], ["H", "2i", -0.0316, 0.5886, 0.1549], ["H", "2i", 0.0323, 0.2064, 0.2053], ["H", "2i", 0.1492, 0.761, 0.1524], ["H", "2i", 0.1777, 0.0901, 0.81], ["H", "2i", 0.2493, 0.5912, 0.2143], ["H", "2i", 0.2965, 0.1262, 0.4264], ["H", "2i", 0.3372, 0.8803, -0.0069], ["H", "2i", 0.2777, 0.022, 0.0934], ["H", "2i", 0.3559, 0.2711, 0.8127], ["H", "2i", 0.3741, 0.5958, 0.4731], ["H", "2i", 0.4075, 0.1052, 0.6962], ["O", "2i", 0.2189, 0.9146, 0.0531], ["O", "2i", 0.2473, 0.5688, 0.9161], ["O", "2i", 0.5197, 0.7933, 0.873], ["O", "2i", 0.4662, 0.4627, 0.2626], ["N", "2i", 0.1125, 0.6589, 0.2148], ["S", "2i", 0.3889, 0.6428, 0.8052]], "relaxed_in": "r²SCAN+rVV10", "starting_structure": "a measured one from the Crystallography Open Database"}, "ground_state": {"method": "r²SCAN+rVV10", "program": "dft", "energy_above_hull_meV_per_atom": 142, "magnetic_order": "none"}, "notes_on_the_results": {"notes": ["Every transition is moved up by 0.83 eV, which makes the least direct gap 5.21 eV, as in HSE06. That is also its band gap.", "The transition across r²SCAN+rVV10's least direct gap, at the zone-boundary point k = (0.5, −0.5, 0), is forbidden or nearly so: its Kane energy 2|p|²/m is under 0.01 eV. The first transition at that point whose mean Kane energy is 1 eV or more lies 0.06 eV higher. But absorption is strong just above that gap, so the transition across the least direct gap doesn't describe the edge.", "Some polarisation reaches 1 per μm at 5.22 eV, and at 5.62 eV all of them do, a spread of 0.40 eV. The first polarisation lies at 40° from a and the last at 30° from b, 76° apart.", "Up to 12 eV, the mean ε₂, smoothed by 0.1 eV, has a peak of 6.1 at 5.9 eV.", "The remaining notes are on the crystal's structure and ground state.", "Its volume ends 6% smaller than in the measured structure from which it began. The calculation leaves out thermal and zero-point expansion."]}, "run_times": {"this_property": ["HSE06 single point with band energies (48 atoms, 18 k-points, bands at 7 k-points): 35 s on 16 vCPUs (AMD EPYC).", "r²SCAN+rVV10 single point with independent-particle optics (48 atoms, 45 k-points, 183 bands, k·p interpolation between the k-points): 32 s on 16 vCPUs (AMD EPYC).", "r²SCAN+rVV10 single point with independent-particle optics (48 atoms, 45 k-points, 1 k-point for the optics, 70 empty bands): 16 s on 16 vCPUs (AMD EPYC).", "Together these used 22 vCPU-minutes."]}}